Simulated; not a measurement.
{"formula": "Cr5Ge3", "space_group": "I4/mcm", "property": "relaxed structure and ground state", "method": {"name": "PBE+D3", "program": "dft", "in_general": "The crystal is relaxed with density functional theory in a plane-wave PAW code, using PBE+D3, with spin. That is PBE, a GGA functional, with the D3(BJ) correction for dispersion forces. DFT starts from a learned potential's guess (PET-MAD or PET-OMat) where that lies near the starting structure, and from the starting structure too where the guess goes far. A few collinear magnetic orders are tried wherever a moment survives, and the relaxation keeps the starting symmetry unless such an order lowers it. All this is at 0 K, for perfectly ordered crystals, without zero-point energy, spin–orbit coupling or a Hubbard U."}, "values": {"volume_Å3_per_atom": 12.42, "density_g_per_cm3": 7.98, "formation_energy_eV_per_atom": -0.041, "band_gap_eV": 0.0, "magnetic_order": "antiferromagnetic", "net_spin_moment_μB_per_formula_unit": 0.0, "largest_atomic_spin_moment_μB": 0.71}, "structure": {"cell": {"a": 9.235, "c": 4.662}, "sites": [["Cr", "4b", 0, 0.5, 0.25], ["Cr", "16k", 0.0781, 0.2339, 0], ["Ge", "4a", 0, 0, 0.25], ["Ge", "8h", 0.1666, 0.6666, 0]], "relaxed_in": "PBE+D3", "starting_structure": "a calculated one from the Materials Project", "before_relaxation": {"space_group": "I4/mcm", "cell": {"a": 9.321, "c": 4.717}, "sites": [["Cr", "4b", 0, 0.5, 0.25], ["Cr", "16k", 0.0782, 0.2351, 0], ["Ge", "4a", 0, 0, 0.25], ["Ge", "8h", 0.1666, 0.6666, 0]]}}, "notes_on_the_results": {"notes": ["Relaxed Cr₅Ge₃: space group I4/mcm, 16 atoms in the primitive cell, 12.42 Å³ per atom, 7.98 g/cm³", "Neighbours: Cr1 has 10 Cr (2 at 2.33 and 8 at 2.81 Å) and 4 Ge at 2.47 Å. Cr2 has 6 Ge (2 at 2.44, 2 at 2.56 and 2 at 2.64 Å) and 5 Cr (1 at 2.46, 2 at 2.74 and 2 at 2.81 Å). Ge1 has 2 Ge at 2.33 Å and 8 Cr at 2.56 Å. Ge2 has 10 Cr (4 at 2.44, 2 at 2.47 and 4 at 2.64 Å).", "Formation energy: −0.041 eV per atom, from antiferromagnetic bcc Cr (space group Im-3m) and Ge (space group Fd-3m).", "Magnetism: undecided, since the lowest states are too close to rank with confidence. The results here are for one of them, which is antiferromagnetic, with no net moment. Spins are opposed in all of the Cr2–Cr2 pairs at 2.46 Å and in all at 2.74 Å. The moments within atomic spheres, whose radii are about 0.4 of each atom's shortest bond and so grow with it, are Cr2 ±0.71 μB. DFT often gives a metal weak moments that the real one lacks, so these may not be real.", "This is the lowest state found from 18 collinear starts. On the structure relaxed from parallel spins, rougher runs with fewer k-points give the states these energies in meV per magnetic atom, by the share of Cr2–Cr2 pairs that are opposed: this order (all at 2.44 Å and all at 2.74 Å), −0.7; half at 2.44 Å and all at 2.74 Å (0.2 to 0.5 μB on Cr), −0.4; none at 2.44 Å and all at 2.74 Å (0.4 μB on Cr), −0.4; no moments, 0. With each relaxed and with the full k-points, this state lies 1.5 meV per magnetic atom below the state without moments. The atoms that count as magnetic here are 4/5 of the Cr.", "Band gap (PBE+D3): none, so it is a metal. The density of states at the Fermi level, averaged over about 0.1 eV, is 0.89 per eV per atom."]}, "run_times": {"this_calculation": ["PBE+D3 single point, 20 runs: from 10 s (16 atoms, 45 k-points, spin-polarised) to 2.5 min (32 atoms, 80 k-points, spin-polarised, light settings) on 4 vCPUs, summing to 17 min.", "PBE+D3 single point, 2 runs (16 atoms, 648 k-points, spin-polarised): 15 to 36 s each on 16 vCPUs.", "PBE+D3 relaxation, 8 runs (16 atoms, spin-polarised): from 11 s (180 k-points, 5 steps) to 4.1 min (648 k-points, 7 steps) on 16 vCPUs, summing to 7.7 min.", "PBE+D3 single point with band energies (16 atoms, 648 k-points, bands at 166 k-points, spin-polarised): 43 s on 16 vCPUs (Intel Xeon).", "s-dftd3, D3 dispersion energies at several volumes (16 atoms): 1 s on 4 vCPUs (AMD EPYC).", "Together these used 3.6 vCPU-hours."]}}